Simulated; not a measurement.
{"formula": "C12H12CdN12", "space_group": "P-1", "property": "orbital make-up of the electronic states", "method": {"name": "r²SCAN+rVV10, with Löwdin's projections of the states", "program": "our DFT code", "known_error": "In our tests on 61 crystals, our DFT code and VASP agreed within 0.05 eV on a centre and 1 point on a share nine times in ten, but another choice of orbitals often changes a share by 10 to 60% of itself, and typically moves a centre by 0.1 eV, or by 0.3 for an early metal's d and 0.7 for a metal's p."}, "notes": ["Our DFT code projects the states on free atoms' orbitals, made orthogonal by Löwdin's method, and our own script averages over energy, so counts and shares are approximate.", "A shell's centre is the mean energy of the middle 80% of its filled states, over all its element's atoms, and its marks are the means around their 10% and 90% points. Its count includes its share of the bonds, so a formally empty shell has one too.", "In our tests against measurement (in arXiv:1505.05245 and arXiv:2007.11150), r²SCAN put the d states of Zn and Cd 1.6 to 3.2 eV too high.", "Energies are from the valence-band top, and states are counted down to −12 eV, or −17 for Cd 4d. A shell may have gaps between its marks, so its centre is a mean and needn't be a level. Weight in a distant band can pull a mark far out, and the centre too.", "The shares of the highest filled and the lowest empty state are means over any states that are degenerate with them. Those within 0.3 eV can differ, since a flatter band nearby can outweigh that state.", "The rest of the states lies in shells that aren't named, such as most elements' outer s, or in no orbital, as between the atoms. Most metals' empty p shells aren't projected on, so their neighbours' counts and shares take in part of that weight.", "The remaining notes are on the crystal's structure and ground state.", "The gap in r²SCAN+rVV10 is typically 20 to 30% too narrow, by our tests."], "caution": "Some of these results are doubtful; see the notes after them.", "values": {"filled_shells": {"Cd 4d": {"electrons_per_atom": 10.0, "centre_eV": -6.26, "lower_mark_eV": -7.0, "upper_mark_eV": -4.1}, "C 2p": {"electrons_per_atom": 2.6, "centre_eV": -4.87, "lower_mark_eV": -9.7, "upper_mark_eV": -1.7}, "N 2p": {"electrons_per_atom": 3.6, "centre_eV": -3.82, "lower_mark_eV": -9.7, "upper_mark_eV": -0.6}, "H 1s": {"electrons_per_atom": 0.7, "centre_eV": -5.52, "lower_mark_eV": -10.0, "upper_mark_eV": -2.5}}, "shares_within_0.3_eV_of_the_valence_band_top_percent": {"N 2p": 93, "C 2p": 3, "Cd 4d": 1, "the rest": 2}, "shares_within_0.3_eV_of_the_conduction_band_bottom_percent": {"N 2p": 44, "C 2p": 44, "H 1s": 3, "the rest": 9}, "shares_of_the_highest_filled_state_percent": {"N 2p": 90, "C 2p": 5, "Cd 4d": 3, "the rest": 2}, "shares_of_the_lowest_empty_state_percent": {"N 2p": 45, "C 2p": 41, "H 1s": 3, "the rest": 11}}, "structure": {"cell": {"a": 6.346, "b": 7.591, "c": 9.673, "alpha": 104.85, "beta": 96.82, "gamma": 112.52}, "sites": [["Cd", "1a", 0, 0, 0], ["C", "2i", 0.0894, 0.9549, 0.6599], ["C", "2i", 0.2603, 0.7325, 0.141], ["C", "2i", 0.2631, 0.8249, 0.7725], ["C", "2i", 0.3451, 0.4634, 0.1319], ["C", "2i", 0.4006, 0.5253, 0.5219], ["C", "2i", 0.4911, 0.7524, 0.5893], ["N", "2i", 0.1165, 0.9112, 0.7866], ["N", "2i", 0.1872, 0.836, 0.1018], ["N", "2i", 0.2082, 0.8986, 0.5689], ["N", "2i", 0.3521, 0.3076, 0.0841], ["N", "2i", 0.3186, 0.8164, 0.643], ["N", "2i", 0.3483, 0.6341, 0.2], ["H", "2i", 0.0172, 0.9699, 0.3645], ["H", "2i", 0.2549, 0.4684, 0.4252], ["H", "2i", 0.3357, 0.7742, 0.8527], ["H", "2i", 0.3327, 0.4517, 0.6012], ["H", "2i", 0.3612, 0.1899, 0.3159], ["H", "2i", 0.4522, 0.172, 0.4903]], "relaxed_in": "r²SCAN+rVV10", "starting_structure": "a measured one from the Crystallography Open Database"}, "ground_state": {"method": "r²SCAN+rVV10", "program": "our DFT code", "energy_above_hull_meV_per_atom": 231, "magnetic_order": "none"}, "notes_on_the_results": {"notes": ["What a shell has below the lowest energy that is counted, as in the 2s bands of N, O and F, is left out, so its count can be short. That limit may run through a band here, so the marks and centres of H 1s may depend on it.", "The remaining notes are on the crystal's structure and ground state.", "Its volume ends 6% smaller than in the measured structure from which it began. The calculation leaves out thermal and zero-point expansion."]}, "run_times": {"this_property": ["Our DFT code, r²SCAN+rVV10 single point with density of states (37 atoms, 60 k-points, 540-point k-mesh for the density of states): 77 s on 16 vCPUs (AMD EPYC)."]}}